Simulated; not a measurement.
{"formula": "CsBiGeS4", "space_group": "P2_1/c", "property": "relaxed structure and ground state", "method": {"name": "r²SCAN+D4", "program": "dft", "in_general": "The crystal is relaxed with density functional theory in a plane-wave PAW code, using r²SCAN+D4, with spin. That is r²SCAN, a meta-GGA functional, with the D4 correction for dispersion forces. DFT starts from a learned potential's guess (PET-MAD or PET-OMat) where that lies near the starting structure, and from the starting structure too where the guess goes far. A few collinear magnetic orders are tried wherever a moment survives, and the relaxation keeps the starting symmetry unless such an order lowers it. All this is at 0 K, for perfectly ordered crystals, without zero-point energy, spin–orbit coupling or a Hubbard U. D4 adds an attraction between pairs of atoms, whose strength goes by their elements, their numbers of neighbours and their estimated charges, and a term for triples. For many elements the pairs' strength can change abruptly with the number of neighbours, which put steps of up to 40 meV per atom in the energies of their measured crystals as we scaled the cells. Such steps turned up with Be, Na, Mg, K, Ca, Cr, Mn, Fe, Co, Ni, Rb, Sr, Tc, Ru, Pd, In, Sn, Cs, Ba, Eu, Re, Os, Tl and Pb, though seldom with some of them. Smaller ones, of up to about 7 meV per atom, also turned up with some of the other elements, most often Mo and W.", "caveats": ["Spin–orbit coupling, which is left out, may narrow this gap. In our tests on 266 insulators with bismuth, pooled over methods from PBE and r²SCAN to hybrids and G₀W₀, it took 0.45 eV off the gap in the median, and up to 1.7."]}, "notes": ["The dispersion term of r²SCAN+D4 can change abruptly with an atom's number of neighbours. As we scaled measured crystals' cells, this put steps of up to 5 meV per atom in the energies of some with Cs. We didn't check this crystal or its elements' references for such a step. One could make its cell and energy wrong."], "values": {"volume_Å3_per_atom": 28.81, "density_g_per_cm3": 4.47, "formation_energy_eV_per_atom": -0.781, "band_gap_eV": 2.18, "least_direct_gap_eV": 2.31, "magnetic_order": "none"}, "structure": {"cell": {"a": 6.58, "b": 6.889, "c": 19.132, "beta": 111.54}, "sites": [["Cs", "4e", 0.2128, 0.2505, 0.4668], ["Bi", "4e", 0.3168, 0.6989, 0.2767], ["Ge", "4e", 0.1226, 0.2259, 0.6626], ["S", "4e", 0.148, 0.1673, 0.7804], ["S", "4e", 0.2257, 0.7518, 0.4083], ["S", "4e", 0.3072, 0.5166, 0.1401], ["S", "4e", 0.3007, 0.0108, 0.1505]], "relaxed_in": "r²SCAN+D4", "starting_structure": "a measured one from the Crystallography Open Database", "before_relaxation": {"space_group": "P2_1/c", "cell": {"a": 6.547, "b": 6.928, "c": 18.888, "beta": 110.17}, "sites": [["Cs", "4e", 0.2272, 0.2452, 0.4649], ["Bi", "4e", 0.3212, 0.6867, 0.2776], ["Ge", "4e", 0.1243, 0.2187, 0.6595], ["S", "4e", 0.1519, 0.1623, 0.779], ["S", "4e", 0.2212, 0.7455, 0.409], ["S", "4e", 0.2991, 0.5276, 0.1351], ["S", "4e", 0.3047, 0.0183, 0.148]]}}, "measured": ["Measured at 153 K: a = 6.547 Å, b = 6.928 Å, c = 18.888 Å and β = 110.17° (Yao et al., Inorganic Chemistry, 2002; COD 4319065). The relaxed volume is 0.3% larger. In the measured cell, the relaxed fractional coordinates put every atom within 0.12 Å of its measured place."], "notes_on_the_results": {"notes": ["Relaxed CsBiGeS₄: space group P2_1/c, 28 atoms in the primitive cell, 28.81 Å³ per atom, 4.47 g/cm³", "Neighbours: Cs has 9 S (8 at 3.48 to 3.75 and 1 at 4.37 Å) and 2 Ge at 4.01 and 4.21 Å [1 more S at 4.64 Å]. Bi has 7 S at 2.72 to 3.25 Å. Ge has 4 S (2 at 2.20, 1 at 2.22 and 1 at 2.23 Å) [GeS₄ tetrahedron, angles 103 to 117°]. S1 has 1 Ge at 2.23 Å, 2 Bi at 2.77 and 2.99 Å and 1 Cs at 3.48 Å. S2 has 1 Ge at 2.20 Å, 1 Bi at 2.82 Å (Ge–S–Bi 89°) and 4 Cs (3 at 3.59 to 3.64 and 1 at 4.37 Å). S3 and S4 have 1 Ge at 2.20 to 2.22 Å, 2 Bi (1 at 2.72 to 2.88 and 1 at 3.20 to 3.25 Å) and 2 Cs at 3.64 to 3.75 Å. The shortest Bi–Ge distance is 3.48 Å.", "Formation energy: −0.781 eV per atom, from bcc Cs (space group Im-3m), rhombohedral Bi (space group R-3m), Ge (space group Fd-3m) and orthorhombic S₈ (space group Fddd).", "Magnetism: no moments survive from a start with parallel spins.", "Band gap (r²SCAN+D4): 2.18 eV, indirect, from a point near k = (0.24, 0.17, 0.08) to the zone-boundary point k = (0.5, 0, −1). The least direct gap is 2.31 eV, at the zone-boundary point k = (0.5, 0, −1). Spin–orbit coupling, which is left out, may narrow this gap. In our tests on 266 insulators with bismuth, pooled over methods from PBE and r²SCAN to hybrids and G₀W₀, it took 0.45 eV off the gap in the median, and up to 1.7. Here k is in the reciprocal axes of the conventional cell."]}, "run_times": {"this_calculation": ["r²SCAN+D4 single point, 2 runs (28 atoms): 14 s (12 k-points, spin-polarised) and 17 s (60 k-points) on 16 vCPUs.", "r²SCAN+D4 relaxation (28 atoms, 12 k-points, 8 steps): 19 s on 16 vCPUs (AMD EPYC).", "r²SCAN+D4 single point with band energies, 2 runs (28 atoms, 12 k-points): 16 s (bands at 27 k-points) and 19 s (bands at 58 k-points) on 16 vCPUs (AMD EPYC).", "Together these used 23 vCPU-minutes."]}}